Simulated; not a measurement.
{"conductor": "RuAl (CsCl type)", "boundary": "Σ5 (210)[001] symmetric tilt boundary", "disorientation_deg": 36.9, "guest": "Cl in place of Ru", "series": ["The resistance that guests add to the Σ5 (210)[001] symmetric tilt boundary of RuAl (CsCl type)", "The resistance that Cl adds to conductors' grain boundaries"], "method": "Landauer transmission at zero bias between two semi-infinite perfect crystals, from plane-wave PAW DFT in our DFT code, in r²SCAN, PBEsol and LAK (the meta-GGA of Lebeda, Aschebrock and Kümmel), all on one structure. The junction's potential comes from a slab of 158 atoms, with about 15 Å or more of each crystal, k-points that span 38 Å or more, a Gaussian smearing of 0.1 eV and no search for lower electronic states. Each crystal's potential comes from a bulk run of its own. The plane waves fade out smoothly around 450 eV in r²SCAN, 390 eV in PBEsol and 570 eV in LAK. The conductance per area, G, is averaged over the electrons' energies at 300 K, with the atoms at rest, and is summed over 528 inequivalent k-points in r²SCAN, which the program refined. With G₁ and G₂ the perfect crystals' ballistic conductances, the specific resistance is 1/G − (1/G₁ + 1/G₂)/2, a formula that takes the arriving electrons' directions to be randomised. 1 fΩ m² is 10⁻¹⁵ Ω m². Those sizes and methods are of the cell with 2.51 guests per nm². The clean boundary has the same cutoffs, in its own repeat.", "structure_found_by": "The clean boundary is flat, ordered and at 0 K. 1,671 trials on interatomic potentials, ranked by the learned potential PET-MAD, proposed its forms, at the crystal's own composition. r²SCAN relaxed the best in a periodic bicrystal, whose boundaries are about 12 Å apart, and this is the lowest that ended soundly, or the simplest that ties with it. It was then set between two perfect crystals at r²SCAN's lattice, which were held at the offset of that bicrystal's grains, and r²SCAN relaxed the 24 Å between them again, in a slab with about 7 Å or more of each. At 0.84 guests per nm², a learned potential proposed the guest's sites, r²SCAN relaxed 7 of them, and the lowest sound one was taken. Each denser cell starts from that site in a smaller repeat, with no new search, so it needn't be the lowest form at its coverage, and whether it would form wasn't calculated. Every cell was relaxed as a bicrystal with guests at one of its two boundaries, whose grains could part and slide, and then between perfect crystals as the clean one was. The guests are an ordered array, and not a random one. The dilute guest had no moment over 0.1 μB, so no cell has spin.", "tests": "On 15 ordered grain boundaries in 11 conductors, 25 Å of each crystal in the slab changed the resistance by at most 0.5%. Relaxing a region about 10 Å thicker around each of those boundaries changed its resistance by at most 2%. As a second code, SIESTA with TBtrans repeated 200 of our smaller ordered boundaries in PBEsol, on the same structures and by the same formula. Of those, 95 had a guest, and 183 were drawn at random. It gave no result on 2 more. Our DFT code's whole resistance differed from SIESTA's by a median 1.3%, and by at most 20%. In seven null tests, in which the guest was the host's own atom in a shaken supercell, the resistance came within 1.5% of the clean boundary's, and our margin for a real change is twice that. Without the refined run, what the guests add in the main method moved by a median 0.2% of the clean boundary's resistance, and by at most 3%, in 51 cells of 19 cases. A null test at copper's coherent twin was then 3.6% off, so without that run the margin is 7% at a boundary that reflects under a tenth.", "lab_check": "We found no usable measurement of what a known amount of an impurity adds to a boundary's resistance. On elemental metals' clean boundaries this method missed its lab check, as in earlier studies, since real polycrystals resisted up to several times as much.", "the_dilute_site": {"about": "In r²SCAN, PBEsol and RPBE, on r²SCAN's structures, scaled to each method's lattice, at a fixed length and at 0 K. A negative energy favours the boundary over the guest's lowest such site in the bulk. In 20 tests, twice the area moved such an energy by about 0.04 eV on average (3 to 6% of the mean size), and by 0.2 eV at most. The lab check above isn't of these energies.", "sort": "in place of Ru", "distance_from_the_boundary's_plane_A": 1.08, "segregation_energy_eV": {"r²SCAN": -1.38, "PBEsol": -1.45, "RPBE": -1.21}}, "by_coverage": [{"guests_per_nm2": 0.84, "guests'_spacing_along_their_rows_and_between_those_A": [8.9, 13.3], "doubts": ["Some of these results are doubtful; see the notes after them."], "results": {"r²SCAN": {"specific_resistance_fOhm_m2": 2.06, "conductance_per_fOhm_m2": 0.356, "perfect_crystal's_ballistic_conductance_per_fOhm_m2": 1.34, "percent_of_channels_reflected": 73.4, "program's_estimate_of_the_k_sum's_error_in_the_conductance_percent": 0.7}, "PBEsol": {"specific_resistance_fOhm_m2": 1.93, "conductance_per_fOhm_m2": 0.3739, "perfect_crystal's_ballistic_conductance_per_fOhm_m2": 1.34, "percent_of_channels_reflected": 72.0, "program's_estimate_of_the_k_sum's_error_in_the_conductance_percent": 0.8}, "LAK": {"specific_resistance_fOhm_m2": 2.23, "conductance_per_fOhm_m2": 0.3351, "perfect_crystal's_ballistic_conductance_per_fOhm_m2": 1.33, "percent_of_channels_reflected": 74.8, "program's_estimate_of_the_k_sum's_error_in_the_conductance_percent": 0.8}}, "clean_boundary's_specific_resistance_fOhm_m2": {"r²SCAN": 1.81, "PBEsol": 1.7, "LAK": 1.95}, "added_resistance_fOhm_m2": {"r²SCAN": 0.25, "PBEsol": 0.23, "LAK": 0.28}, "added_as_percent_of_the_clean": {"r²SCAN": 14, "PBEsol": 13, "LAK": 15}, "agreement": "All 3 methods with a value have it raise the resistance, by 13% to 15%.", "in_r²SCAN": {"guest's_neighbours_within_1.25_times_its_shortest_bonds_A": {"Ru": [2.32, 2.32, 2.35, 2.35], "Al": [2.65, 2.81, 2.89]}, "widening_over_the_clean_boundary_A": -0.01, "grains'_slide_from_the_start_A": 0.0, "largest_change_in_a_distance_under_3.5_A_from_the_start_A": 0.04, "guest's_Bader_charge_e": "left out, as the program doubted its basins"}, "notes_on_the_results": {"doubts": ["In r²SCAN and PBEsol and LAK this cell or the clean one lacks the second, refined self-consistent run, so their difference is less sure.", "In the transmission's longer slab r²SCAN leaves a force of 0.16 eV/Å on a relaxed atom."]}}, {"guests_per_nm2": 2.51, "guests'_spacing_along_their_rows_and_between_those_A": [3.0, 13.4], "doubts": ["Some of these results are doubtful; see the notes after them."], "results": {"r²SCAN": {"specific_resistance_fOhm_m2": 1.77, "conductance_per_fOhm_m2": 0.397, "perfect_crystal's_ballistic_conductance_per_fOhm_m2": 1.34, "percent_of_channels_reflected": 70.3, "program's_estimate_of_the_k_sum's_error_in_the_conductance_percent": 0.8}, "PBEsol": {"specific_resistance_fOhm_m2": 1.65, "conductance_per_fOhm_m2": 0.4176, "perfect_crystal's_ballistic_conductance_per_fOhm_m2": 1.34, "percent_of_channels_reflected": 68.9, "program's_estimate_of_the_k_sum's_error_in_the_conductance_percent": 0.9}, "LAK": {"specific_resistance_fOhm_m2": 1.91, "conductance_per_fOhm_m2": 0.3753, "perfect_crystal's_ballistic_conductance_per_fOhm_m2": 1.33, "percent_of_channels_reflected": 71.8, "program's_estimate_of_the_k_sum's_error_in_the_conductance_percent": 0.7}}, "clean_boundary's_specific_resistance_fOhm_m2": {"r²SCAN": 1.81, "PBEsol": 1.7, "LAK": 1.95}, "added_resistance_fOhm_m2": {"r²SCAN": -0.04, "PBEsol": -0.05, "LAK": -0.04}, "added_as_percent_of_the_clean": {"r²SCAN": -2, "PBEsol": -3, "LAK": -2}, "agreement": "The change is within our margin of 3% in every method.", "in_r²SCAN": {"guest's_neighbours_within_1.25_times_its_shortest_bonds_A": {"Ru": [2.28, 2.37, 2.4], "Al": [2.83, 2.83]}, "widening_over_the_clean_boundary_A": 0.15, "grains'_slide_from_the_start_A": 0.29, "largest_change_in_a_distance_under_3.5_A_from_the_start_A": 1.49, "guest's_Bader_charge_e": "left out, as the program doubted its basins"}, "notes_on_the_results": {"doubts": ["From its start at the searched site the grains slid by 0.3 Å, and neighbours' distances changed by up to 1.5 Å. So the boundary has changed its form, and the added resistance includes that.", "In r²SCAN and PBEsol and LAK this cell or the clean one lacks the second, refined self-consistent run, so their difference is less sure.", "In the transmission's longer slab r²SCAN leaves a force of 0.16 eV/Å on a relaxed atom."]}}], "the_boundary": {"about": "In r²SCAN, for the clean boundary in the periodic bicrystal. A bond joins unlike atoms within 3.23 Å. An atom is disturbed if its neighbours lie, as a root mean square, over a tenth of the shortest bond from their places in either grain.", "lattice_constants_A": [2.983, 2.983, 2.983], "energy_J_m2": 1.198, "excess_volume_A3_per_A2": 0.22, "repeat's_area_A2": 39.8, "the_boundary's_plane_is": "no mirror or glide plane", "disturbed_atoms_per_nm2": 40.2, "net_bonds_missing_per_nm2": 15.1, "shortest_distances_A": {"bicrystal": {"Al–Al": 2.62, "Al–Ru": 2.42, "Ru–Ru": 2.56}, "bulk": {"Al–Al": 2.98, "Al–Ru": 2.58, "Ru–Ru": 2.98}}}, "structure_at_2.51_guests_per_nm2": {"guest's_place_among_the_atoms_between_counted_from_0": 33, "repeat_in_the_plane_A": [[2.983, 0.0, 0.0], [0.0, 13.3405, 0.0]], "lower_crystal": {"fills_the_heights_below_A": -0.262, "vectors_A": [[2.983, 0.0, 0.0], [0.0, 6.6703, 0.0], [0.0, -2.6681, 1.3341]], "atoms_A": [["Ru", -0.021, 6.477, 6.075], ["Al", 1.471, 5.81, 8.076]]}, "atoms_between_A": [["Al", 1.471, 8.48, 0.066], ["Al", 1.471, 1.807, 0.074], ["Ru", 2.962, 3.806, 0.738], ["Ru", 2.962, 10.482, 0.733], ["Al", 1.471, 5.808, 1.408], ["Al", 1.471, 12.487, 1.404], ["Ru", 2.962, 1.143, 2.081], ["Ru", 2.962, 7.815, 2.064], ["Al", 1.471, 3.146, 2.744], ["Al", 1.471, 9.825, 2.725], ["Ru", 2.962, 11.829, 3.405], ["Ru", 2.962, 5.146, 3.416], ["Al", 1.471, 0.482, 4.099], ["Al", 1.471, 7.162, 4.06], ["Ru", 2.962, 9.174, 4.717], ["Ru", 2.962, 2.487, 4.753], ["Al", 1.471, 11.17, 5.409], ["Al", 1.471, 4.469, 5.44], ["Ru", 2.962, 6.497, 6.047], ["Ru", 2.962, 13.161, 6.106], ["Al", 1.471, 8.5, 6.703], ["Al", 1.471, 1.814, 6.756], ["Ru", 2.962, 10.49, 7.397], ["Ru", 2.962, 3.784, 7.47], ["Al", 1.471, 5.778, 7.99], ["Al", 1.471, 12.481, 8.106], ["Ru", 2.962, 7.771, 8.67], ["Ru", 2.962, 1.16, 8.787], ["Al", 1.471, 9.812, 9.332], ["Al", 1.471, 3.106, 9.526], ["Ru", 2.962, 5.137, 10.011], ["Ru", 2.962, 11.763, 10.148], ["Al", 1.471, 0.502, 10.638], ["Cl", 2.963, 7.365, 10.917], ["Al", 1.47, 4.428, 11.906], ["Ru", 2.962, 2.325, 11.922], ["Al", 1.47, 11.082, 11.957], ["Ru", 2.962, 9.163, 12.468], ["Al", 1.47, 0.587, 13.255], ["Al", 1.47, 7.198, 13.312], ["Ru", 2.962, 11.891, 13.745], ["Ru", 2.962, 5.163, 13.766], ["Al", 1.47, 3.159, 14.354], ["Al", 1.47, 9.876, 14.462], ["Ru", 2.962, 1.251, 15.103], ["Ru", 2.962, 7.884, 15.168], ["Al", 1.47, 12.569, 15.772], ["Al", 1.47, 5.88, 15.816], ["Ru", 2.962, 3.884, 16.417], ["Ru", 2.962, 10.576, 16.446], ["Al", 1.47, 8.584, 17.143], ["Al", 1.47, 1.912, 17.119], ["Ru", 2.962, 6.571, 17.802], ["Ru", 2.962, 13.251, 17.766], ["Al", 1.47, 4.56, 18.425], ["Al", 1.47, 11.249, 18.439], ["Ru", 2.962, 9.25, 19.127], ["Ru", 2.962, 2.575, 19.116], ["Al", 1.47, 7.239, 19.795], ["Al", 1.47, 0.564, 19.771], ["Ru", 2.962, 11.907, 20.448], ["Ru", 2.962, 5.229, 20.447], ["Al", 1.47, 9.906, 21.13], ["Al", 1.47, 3.232, 21.126], ["Ru", 2.962, 1.227, 21.778], ["Ru", 2.962, 7.897, 21.789], ["Al", 1.47, 12.565, 22.449], ["Al", 1.47, 5.891, 22.449], ["Ru", 2.962, 3.89, 23.132], ["Ru", 2.962, 10.564, 23.133]], "upper_crystal": {"fills_the_heights_above_A": 23.451, "vectors_A": [[-2.983, 0.0, 0.0], [0.0, -6.6703, 0.0], [0.0, 2.6681, 1.3341]], "atoms_A": [["Ru", 2.962, 1.231, 15.113], ["Al", 1.47, 1.898, 17.114]]}}, "run_times": ["r²SCAN relaxation between two leads, in our DFT code (110 atoms): 31 s on one H200.", "r²SCAN relaxation of a bicrystal and its third vector, in our DFT code, 2 runs (204 atoms): 55 to 254 s each on 32 vCPUs (AMD EPYC, AMD EPYC 9755).", "r²SCAN relaxation between two leads, in our DFT code, 2 runs (110 to 330 atoms): 260 to 1,354 s each on 32 vCPUs (AMD EPYC 9755).", "r²SCAN transmission in our DFT code, 2 runs (158 to 474 atoms): 134 to 753 s each on one H100.", "PBEsol transmission in our DFT code, 2 runs (158 to 474 atoms): 105 to 524 s each on one H100.", "LAK transmission in our DFT code, 2 runs (158 to 474 atoms): 140 to 2,338 s each on one H100.", "r²SCAN transmission in our DFT code (158 atoms): 1,518 s on 32 vCPUs (Intel Xeon).", "PBEsol transmission in our DFT code (158 atoms): 788 s on 32 vCPUs (AMD EPYC).", "LAK transmission in our DFT code (158 atoms): 971 s on 32 vCPUs (AMD EPYC).", "r²SCAN relaxation of a bicrystal and its third vector, in our DFT code, 2 runs (68 atoms): 99 to 149 s each on 16 vCPUs (AMD EPYC, Intel Xeon Platinum 8488C)."]}